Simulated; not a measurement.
{"fragment": "SiH2Cl", "formula": "SiH2Cl", "covered_by": "F*, 18 in the cell, or 14.5 a nm²", "face": "tetragonal MoSi₂(112)", "about": "Part of a network of reactions for the thermal atomic layer deposition of MoSi2 on itself. The slab was cut from the crystal at rev-vdW-DF2's lattice (a = 3.215, c = 7.867 Å), and is 8.3 Å thick, with its lowest 57% of atoms held and Si outermost. In rev-vdW-DF2 it had the lowest surface energy of 19 endings of 9 low-index faces that aren't polar, each in its smallest cell, at chemical potentials midway between those of the film's equilibria with its two neighbouring solids. In rev-vdW-DF2's tests of this slab with Cl, CO and an adatom, a finer k-mesh than the energies' moved an energy of adsorption by up to 0.02 eV (1.8%), a wider cell (where the site was the same) by 0.03 eV (2.3%), and more held layers by 0.09 eV (7.4%), where the percentages are of those energies' mean size. Its outer atoms shift off their symmetric places, in patterns that lie within 0.02 eV a cell of one another. The film is taken to be this form of the crystal, though it may grow in another, or be amorphous.", "method": "Plane-wave PAW DFT in our DFT code. rev-vdW-DF2 made the structures and vibrations, from starts that learned potentials proposed, and r²SCAN+rVV10, optB88-vdW and RPBE are single points on those structures. optB88-vdW is close kin to rev-vdW-DF2, so their agreement shows little. RPBE has no dispersion, so it binds large fragments too weakly, to the slab and to each other. A star marks what is adsorbed. Energies are electronic, with no zero-point energy unless they say so. PET-MAD ran with D3 dispersion. The slab is Mo24Si60, with its lowest 48 atoms held, in a cell of 1.24 nm² by 25 Å, with a dipole correction. Its k-mesh is 2×2 shifted for structures and 3×3 for energies, which are extrapolated from a Gaussian smearing of 0.2 eV. Each energy had a search for lower electronic states. rev-vdW-DF2's also tested for a magnet, and the other methods have spin only where it found one. In a bond or a structure the slab's atoms are marked (s) and the layer's (l), and z is from the slab's highest atom under the layer alone. Atoms count as bonded within 1.22 times the sum of their covalent radii plus 0.1 Å, and hollows of different stacking aren't told apart. Wavenumbers are with the slab held still, so by the reduced mass the stretch of a bond to one of its atoms is too low, by up to about half where that atom is much the lighter. The layer is held still too, so the stretch of a heavy atom's bond to one of its light atoms can be several times too low. The layer's copies are spectators, and whatever the equation names is added to them. Every structure has that same count, which stay whole on the slab but are arranged anew, and its energy is taken against the layer alone, as its own search arranged it, which needn't be the lowest way. What is added can squeeze the spectators into the rest of a small cell, which can cost more than on a wide face at this coverage. Only a metal atom that is added, bare or in a complex, may bond to spectators, and not if one of its ligands is their like. Any other bond to one counts as another species, and so as another step. Whether such a layer would form, or last at a process's temperature, isn't tested here.", "the_layer_alone_in_rev-vdW-DF2": {"copies_by_their_bonds": {"F to 1 Si": 13, "F to 1 Mo and 1 Si": 3, "F to 2 Si": 2}, "it_rebuilds_the_face": "It moves atoms of the slab by up to about 1.5 Å."}, "known_errors": ["Against 9 binding energies of H, O and small molecules on Ru, Rh and Ir, derived from measurements, the mean absolute error was 0.33 eV (29% of the mean size) in rev-vdW-DF2, 0.49 (43%) in r²SCAN+rVV10, 0.33 (29%) in optB88-vdW and 0.29 (25%) in RPBE. In rev-vdW-DF2, all of them were too strong. RPBE's error is mostly that of NH₃ and two alkanes, which it binds too weakly or not at all. In rev-vdW-DF2, 7 differences between them of over 0.2 eV (0.61 on average) were 25% off, and 100% had the right sign. So rev-vdW-DF2 missed our pass mark (0.2 eV and 25%, with differences under 50% off and 85% right in sign). Trends between faces are barely tested. No measured case had a halogen, a precursor or a large ligand, or was on Mo or a compound.", "That check is of clean faces. Among spectators only two values were checked, water's binding among O on Ru and CO's barrier to burning among O on Rh (with 0.44 of a layer, against the measured 0.5), and the mean absolute error was 0.18 eV (20% of the mean size) in rev-vdW-DF2, 0.33 (37%) in r²SCAN+rVV10, 0.18 (21%) in optB88-vdW and 0.27 (30%) in RPBE. These are too few for a pass.", "A lower arrangement may exist. A fragment that is no step's reactant has seldom had such a start.", "Of 161 random states and tops on covered faces, a search twice as long from another seed found one lower by over 0.1 eV for 29 (18%), by 1.12 eV at most, and only a higher one for 25. It found one for 1 of the 2 that had none.", "In 14 random cases with no spin in the narrower cells, VASP's r²SCAN+rVV10 gave the saddles' heights over their two ends within 0.008 eV of this program's on average (1.0% of their mean size), and 0.04 eV at worst."], "search": "The learned potential PET-MAD relaxed 56 starts, and then 64 changes to the lowest. Some were set aside, as one of the slab's atoms left its site (21 starts); it bonded to a spectator (4 starts); a spectator rose out of contact with the slab (3 starts). Another learned potential relaxed the lowest again. DFT relaxed 2 of the proposed structures.", "reaction": "SiH4(g) + HCl(g) → SiH2Cl* + 1.5 H2(g)", "its_energy_eV": {"covered": {"rev-vdW-DF2": -0.84, "r²SCAN+rVV10": -1.09, "optB88-vdW": -1.0, "RPBE": 0.26, "range": "1.35 eV, 169% of their mean size (0.25 eV without RPBE)", "signs": "differ, but only by RPBE's"}, "clean": {"rev-vdW-DF2": -1.66, "r²SCAN+rVV10": -1.76, "optB88-vdW": -1.73, "RPBE": -1.16}}, "rise_from_the_clean_face_eV": {"rev-vdW-DF2": 0.82, "r²SCAN+rVV10": 0.67, "optB88-vdW": 0.72, "RPBE": 1.43, "range": "0.76 eV, 84% of their mean size (0.15 eV without RPBE)", "signs": "agree"}, "in_rev-vdW-DF2": {"bonded": "Si to 1 Si", "bonded_on_the_clean_face": "Si to 1 Si", "bonds_to_the_slab_Å": {"Si1–Si(s)": [2.4]}, "own_bonds_Å": {"Si1–H2": 1.48, "Si1–H3": 1.48, "Si1–Cl4": 2.08}, "bader_charge_e": 0.23, "bader_charges_e": {"Si1": 2.15, "H2": -0.6, "H3": -0.6, "Cl4": -0.72}, "work_function_eV": {"the_layer_alone": 6.87, "with_it": 6.31}, "wavenumbers_cm-1": "56 69 109 142 284 489 506 643 760 905 2194 2220", "to_the_nearest_spectators_Å": ["Cl4–F(l) 3.15", "Cl4–F(l) 3.15", "Si1–F(l) 3.19"], "structure_Å": "Si1 0.00 0.00 1.88; H2 0.77 -1.16 2.40; H3 0.40 1.27 2.54; Cl4 -2.02 -0.32 2.25; Si(s) 0.20 0.18 -0.50; F(l) -3.38 2.39 1.42; F(l) -2.07 -2.42 -0.10; F(l) 3.00 -0.40 0.88"}, "doubts": ["Some of these results are doubtful; see the notes after them."], "notes_on_the_results": {"doubts": ["SiH2Cl*, with the layer, moves an atom of the slab by about 1.34 Å, so it doesn't simply lie on the face as that was cut.", "In rev-vdW-DF2 1 of 5 starts of SiH2Cl* on the clean face didn't stay as they were. The lowest of those became SiHCl* + H*, 0.42 eV below the given state, which may be short-lived."]}, "run_times": ["a search for a fragment's layers with the learned potential PET-MAD (113 atoms): 2,383 s on 16 vCPUs (AMD EPYC).", "anneals by molecular dynamics, and relaxations with a learned potential, and not DFT (102 atoms): 85 s on one shared H100.", "relaxations with a learned potential, and not DFT, 2 runs (102 to 106 atoms): 2 to 3 s each on one shared H100.", "rev-vdW-DF2 relaxation of a slab in our DFT code, 7 runs (102 to 106 atoms): 80 to 230 s each on 16 vCPUs (AMD EPYC, Intel Xeon).", "rev-vdW-DF2 single point on a slab in our DFT code, with a search for lower electronic states, 3 runs (102 to 106 atoms): 19 to 367 s each on 16 vCPUs (AMD EPYC).", "a search for a fragment's poses with the learned potential PET-MAD (88 atoms): 205 s on 16 vCPUs (AMD EPYC).", "a search for a fragment's poses among spectators with the learned potential PET-MAD (106 atoms): 1,060 s on 16 vCPUs (Intel Xeon).", "r²SCAN+rVV10 single point on a slab in our DFT code, with a search for lower electronic states, 2 runs (102 to 106 atoms): 116 to 132 s each on 16 vCPUs (AMD EPYC).", "optB88-vdW single point on a slab in our DFT code, with a search for lower electronic states, 2 runs (102 to 106 atoms): 37 to 125 s each on 16 vCPUs (AMD EPYC, Intel Xeon).", "RPBE single point on a slab in our DFT code, with a search for lower electronic states, 2 runs (102 to 106 atoms): 23 to 35 s each on 16 vCPUs (AMD EPYC).", "rev-vdW-DF2 force constants of an adsorbate by finite differences in our DFT code (106 atoms): 1,006 s on 16 vCPUs (Intel Xeon)."]}